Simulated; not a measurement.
{"formula": "Rb2Ga2Sb2O7", "space_group": "P-3m1", "property": "spin–orbit splittings at the band edges", "method": {"name": "r²SCAN with spin–orbit coupling", "program": "dft", "known_error": "In our tests on 11 semiconductors with no atom heavier than tellurium, r²SCAN's split-off energies were typically 5% under the measured ones (in Carrier and Wei, arXiv:cond-mat/0403409), while its gaps are usually too narrow, and its spin splittings have had only one test against measurement (Sakano et al., arXiv:1205.3005)."}, "notes": ["The bands, and so the gap, were made self-consistent with spin–orbit coupling, with no atom moved.", "The crystal has an inversion, which with time reversal keeps every level twofold, so no band's spins are split.", "Coordinates of k are in the reciprocal axes of the conventional cell.", "The remaining notes are on the crystal's structure and ground state.", "The gap in r²SCAN is typically 20 to 30% too narrow, by our tests."], "values": {"r²SCAN_gap_without_the_coupling_eV": 3.84, "r²SCAN_gap_with_the_coupling_eV": 3.83, "valence_top_at": "near k = (0.08, 0, 0)", "conduction_bottom_at": "K", "valence_spin_splitting_meV": 0, "valence_spin_splitting_coefficient_α_eV_Å": 0, "conduction_spin_splitting_meV": 0, "conduction_spin_splitting_coefficient_α_eV_Å": 0}, "structure": {"cell": {"a": 5.776, "c": 8.576}, "sites": [["Rb", "2d", "1/3", "2/3", 0.4073], ["Ga", "2c", 0, 0, 0.2081], ["Sb", "2d", "1/3", "2/3", 0.8403], ["O", "1a", 0, 0, 0], ["O", "6i", 0.1718, 0.8282, 0.7121]], "relaxed_in": "r²SCAN", "starting_structure": "a calculated one, made by putting other elements into a structure from the Materials Project or the Crystallography Open Database and relaxing it with the learned potential PET-OMat"}, "ground_state": {"method": "r²SCAN", "program": "dft", "energy_above_hull_meV_per_atom": 0, "magnetic_order": "none"}, "notes_on_the_results": {"notes": ["Without the coupling, neither edge is a threefold level that lies clear of the other bands, so no split-off energy is given."]}, "run_times": {"this_property": ["r²SCAN+SOC single point with band energies (13 atoms, 48 k-points, with a search for the band edges over many further k-points): 14 s on 16 vCPUs (Intel Xeon)."]}}